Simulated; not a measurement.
{"property": "formation energy and charge levels of a defect in a 2D semiconductor or insulator", "host": "monolayer h-BN (honeycomb)", "formula": "BN", "defect": "the atoms of SH on a site of N", "symbol": "SH_N", "series": ["Groups on a site of N, in monolayer h-BN, with what is put in changing", "Monolayers with SH on the site of an anion, with the host changing"], "method": "Plane-wave PAW DFT in our DFT code, on a free-standing monolayer that repeats only in its plane, with no symmetry and no vibrations. r²SCAN+rVV10 made 88 rough relaxations in a cell of 50 sites at one k-point, from different sites, remade bonds, random moves and net spins, and from the lowest neutral shapes among 120 relaxations in the learned potential PET-MAD and in another. r²SCAN+rVV10 relaxed the lowest few at each charge in the main cell of 162 sites at Γ, and HSE06, which has no dispersion here, relaxed the lowest few of those, and each charge's shape at the next. r²SCAN+rVV10 also tried HSE06's lowest. rev-vdW-DF2 relaxed only r²SCAN+rVV10's lowest, or failing that HSE06's. Each of these three functionals has its own lattice, which is held. Forces were brought under 0.025 eV/Å. The charges from −2 to +2 were tried. The screened hybrid is a single point on HSE06's structure. It is r²SCAN with a share of exact exchange that follows the sheet's calculated screening, from 18% at short range to 100% at long range. Spin–orbit coupling is only in the values that name it, which are single points with any moment along the normal. Each listed charge's lowest state in the main cell was tested by our DFT code's search for lower electronic states. A charged cell is corrected to a lone defect by our own form of the dielectric-slab correction (after Komsa and others, Phys. Rev. X 4, 031044), with r²SCAN+rVV10's static polarisabilities and the far atoms' potentials.", "lab_check_and_known_error": "This kind missed its lab check for levels, sites and ionisation energies, and passed it for the type of doping. The levels were measured by tunnelling in Mo and W dichalcogenides on substrates, while these sheets are free, and are themselves uncertain by 0.1 to 0.35 eV. With spin–orbit shifts added, HSE06's one-electron levels missed 21 measured depths by 0.30 eV on average (14% of the gap, against a mark of 10%), mostly by being shallower, and ordered 87% of clearly different pairs rightly. Its charge transition levels missed 12 by 0.29 eV (15%), the screened hybrid's by 0.27 (14%), and both ordered only 55% rightly. HSE06 had the measured type of doping in 24 of 26 cases, and the site, shape or spin in 10 of 14, some of them measured on thicker crystals, and two hosts' ionisation energies missed by 3% on average. Before doubtful measurements were set aside those were 25 of 29, 10 of 15 and, for three hosts, 6%. No formation energy was checked against a measurement. In r²SCAN+rVV10, and mostly in Mo and W dichalcogenides, a cell about twice as large moved formation energies and levels by 0.02 eV on average (under 1% of the mean energy or gap), though a shallow carrier's can move by 0.2. In that functional VASP repeated 49 formation energies to 0.02 eV on average (0.7% of their mean size), and 99 levels to under 0.01 eV (0.3% of the gap). In 59 cases from across this kind, a search with three times the starts found an HSE06 state that was over 0.1 eV lower (4% of a typical gap) at 10 of 195 charges, by up to 0.85 eV, though at none in a Mo or W dichalcogenide.", "definitions": "A defect counts as named while its guests stay near their sites and no other atom leaves its own by most of a bond. Other defects of the same atoms, such as swaps, weren't searched in full. Charge transition levels are thermodynamic, between the lowest shapes and spins found at each charge, and include the weakly screened energy of charging a sheet in vacuum. Of the band gaps, only the screened hybrid's and G₀W₀'s have that energy too, so a level just beyond another method's edge (a negative depth) can be inside a free sheet's gap. The screened hybrid's depths can be a few tenths of an eV too large, as its gap is mostly wider than G₀W₀'s and lacks spin–orbit coupling. A substrate or a dielectric would narrow the gap, and make donors and acceptors shallower. A carrier spreads over the cell if its mean weight on the outer half of the atoms is over 60% of that on all. A charge that is only such a carrier isn't counted, and a method that doesn't hold a charge has no value for its levels. A defect that is positive at mid-gap acts as a donor, and one that is negative as an acceptor, while a neutral one may still be a deep trap. There two charges are given where a level lies within 0.1 eV, and a neutral defect's spread carrier counts as given up. The screening length is 2π times the in-plane polarisability. One-electron levels are Kohn–Sham eigenvalues above that method's valence band, aligned by the far atoms with no charge correction. They're among the ten bands on either side of the last filled one, less those that spread over the cell. Without spin or spin–orbit coupling each holds two electrons. HSE06's solid reservoirs have r²SCAN+rVV10's cells, which are scaled to its own minimum unless they hold layers, chains or molecules. In a limit that is rich in one of the host's elements, the monolayer sets the other's, and no further compound is considered. A method in which the monolayer is unstable against its elements has no such limits. Heights count from the bent sheet, and nearest atoms are in Å from the defect's middle, with z along the normal. Moments are Hirshfeld's. A small v is a vacancy.", "notes": ["The bottom of this sheet's conduction band is a weakly bound state near the vacuum level, so depths from it are less sure.", "SH_N(+1) bends or strains the whole cell, so its energy depends on the cell's size.", "SH_N(-1) bends or strains the whole cell, so its energy depends on the cell's size.", "At the charge +2, HSE06 didn't hold a further hole at the defect.", "At the charge -2, HSE06 didn't hold a further electron at the defect."], "host_values": {"lattice_constants_Å": {"HSE06": [2.495], "r²SCAN+rVV10": [2.499], "rev-vdW-DF2": [2.509]}, "bonds_in_HSE06_Å": {"B–N": [1.44]}, "band_gap_eV": {"HSE06": 5.67, "screened hybrid": 7.72, "r²SCAN+rVV10": 5.21, "rev-vdW-DF2": 4.36, "r²SCAN+rVV10 with spin–orbit coupling": 5.21, "G₀W₀ from r²SCAN, on HSE06's structure": 7.34}, "valence_band_from_the_vacuum_eV": {"HSE06": -6.57, "screened hybrid": -7.85, "r²SCAN+rVV10": -6.04, "rev-vdW-DF2": -5.97, "r²SCAN+rVV10 with spin–orbit coupling": -6.04}, "static_screening_length_in_r²SCAN+rVV10_Å": 8.6, "formation_energy_eV_per_formula_unit": {"HSE06": -2.67, "r²SCAN+rVV10": -2.69, "rev-vdW-DF2": -2.55}}, "formation_energy_when_neutral_eV": {"from α-S, H₂ gas and N₂ gas": {"HSE06": 3.28, "r²SCAN+rVV10": 3.35, "rev-vdW-DF2": 3.27}, "on the two limits": "They are lower bounds, since a guest's own compounds with the host's elements may form first, which can raise them by several eV.", "B-rich, with S from α-S and H from H₂ gas": {"HSE06": 0.62, "r²SCAN+rVV10": 0.66, "rev-vdW-DF2": 0.72}, "N-rich, with S from α-S and H from H₂ gas": {"HSE06": 3.28, "r²SCAN+rVV10": 3.35, "rev-vdW-DF2": 3.27}}, "charge_with_the_Fermi_level_at_mid_gap": {"HSE06": "0", "screened hybrid": "0", "r²SCAN+rVV10": "0", "rev-vdW-DF2": "0"}, "charges_stable_within_the_gap": {"HSE06": [0], "screened hybrid": [1, 0, -1]}, "charge_transition_levels": [{"transition": "(+1/0)", "from_the_vacuum_eV": {"HSE06": -6.88, "screened hybrid": -7.06, "r²SCAN+rVV10": -6.54, "rev-vdW-DF2": -6.49, "r²SCAN+rVV10 with spin–orbit coupling": -6.54}, "above_the_valence_band_eV": {"HSE06": -0.31, "screened hybrid": 0.78, "r²SCAN+rVV10": -0.5, "rev-vdW-DF2": -0.52, "r²SCAN+rVV10 with spin–orbit coupling": -0.5}, "below_the_conduction_band_eV": {"HSE06": 5.98, "screened hybrid": 6.94, "r²SCAN+rVV10": 5.7, "rev-vdW-DF2": 4.88, "r²SCAN+rVV10 with spin–orbit coupling": 5.7}}, {"transition": "(0/-1)", "from_the_vacuum_eV": {"HSE06": -0.6, "screened hybrid": -0.58, "r²SCAN+rVV10": -0.67, "rev-vdW-DF2": -0.97, "r²SCAN+rVV10 with spin–orbit coupling": -0.67}, "above_the_valence_band_eV": {"HSE06": 5.97, "screened hybrid": 7.27, "r²SCAN+rVV10": 5.38, "rev-vdW-DF2": 5.01, "r²SCAN+rVV10 with spin–orbit coupling": 5.38}, "below_the_conduction_band_eV": {"HSE06": -0.3, "screened hybrid": 0.45, "r²SCAN+rVV10": -0.17, "rev-vdW-DF2": -0.64, "r²SCAN+rVV10 with spin–orbit coupling": -0.17}}], "agreement_of_the_methods": "HSE06, r²SCAN+rVV10 and rev-vdW-DF2 agree on the sign of the formation energy from the elements, and span 0.08 eV, or 2% of the largest. HSE06, screened hybrid, r²SCAN+rVV10 and rev-vdW-DF2 agree on its charge at mid-gap. From the vacuum, the 4 functionals' (+1/0) levels span 0.57 eV, or 10% of HSE06's gap. From the vacuum, the 4 functionals' (0/-1) levels span 0.39 eV, or 7% of HSE06's gap.", "states": [{"charge": 1, "method": "HSE06", "net_spin_μB": 1, "structure": "One S lies 1.15 Å along the normal and 0.12 Å sideways from a site of N, with 3 B at 1.86 (×2) and 1.99 Å. One H lies 1.21 Å along the normal and 0.73 Å sideways from a site of N, with 1 B at 1.25 Å. The sheet bends by 0.5 Å across the cell.", "largest_moments_μB": ["N 0.18", "N 0.18", "S 0.13", "H 0.13", "N 0.10", "B 0.05"], "Bader_charges_e": ["S -1.13", "H -0.44"], "one_electron_levels_in_the_gap_eV": {"HSE06": ["4.72: up, empty, 71% on B, 18% on N, 8% on S", "5.18: up, empty, 67% on B, 21% on N, 10% on S", "5.64: up, empty, 57% on B, 28% on N, 11% on S, 5% on H", "0.37: down, empty, 57% on N, 16% on H, 14% on B, 12% on S", "4.73: down, empty, 71% on B, 18% on N, 8% on S", "5.19: down, empty, 67% on B, 21% on N, 10% on S"], "r²SCAN+rVV10 with spin–orbit coupling": ["0.03: empty", "4.29 (×2): empty", "4.72 (×2): empty", "5.12 (×2): empty", "5.19: empty"]}, "charge_correction_eV": 0.88, "nearest_atoms": ["S -0.14 -0.08 -1.58", "H 0.39 0.23 0.87", "B 1.04 0.60 -0.13", "B -0.23 -1.75 -0.76", "B -1.63 0.68 -0.76", "N 1.01 2.05 -0.22", "N 2.28 -0.15 -0.22", "N -1.51 2.05 -0.44", "N 1.02 -2.34 -0.44", "N -2.77 -0.13 -0.56", "N -1.50 -2.34 -0.56", "B -0.26 2.77 -0.29", "B 2.27 -1.61 -0.29", "B -2.76 -1.59 -0.53"]}, {"charge": 0, "method": "HSE06", "net_spin_μB": 0, "structure": "One S lies 1.30 Å along the normal and 0.11 Å sideways from a site of N, with 3 B at 1.85 (×2) and 2.20 Å. One H lies 1.22 Å along the normal and 0.54 Å sideways from a site of N, with 1 B at 1.21 Å. The sheet bends by 0.4 Å across the cell.", "Bader_charges_e": ["S -1.21", "H -0.65"], "one_electron_levels_in_the_gap_eV": {"HSE06": ["0.39: filled, 54% on N, 23% on S, 13% on B, 10% on H", "5.46: empty, 73% on B, 18% on N, 7% on S"], "r²SCAN+rVV10 with spin–orbit coupling": ["0.35 (×2): filled", "4.70 (×2): empty", "5.14 (×2): empty"]}, "nearest_atoms": ["S -0.09 -0.05 -1.60", "H 0.28 0.16 0.98", "B 1.05 0.61 0.16", "B -0.17 -1.68 -0.72", "B -1.54 0.69 -0.72", "N 2.32 -0.12 0.00", "N 1.05 2.07 0.00", "N 1.07 -2.29 -0.37", "N -1.44 2.07 -0.37", "N -2.70 -0.10 -0.51", "N -1.44 -2.29 -0.51", "B 2.32 -1.54 -0.16", "B -0.18 2.78 -0.16", "B -2.69 -1.55 -0.47"], "next_states_found": [{"higher_by_eV": {"HSE06": 0.41}, "net_spin_μB": 0, "structure": "One B lies 0.89 Å along the normal and 0.40 Å sideways from a site of B, with 1 H at 1.22 Å, 2 N at 1.52 Å and 1 S at 1.96 Å. One S lies 1.18 Å along the normal and 0.08 Å sideways from a site of N, with 3 B at 1.84 (×2) and 1.96 Å. One H lies 2.06 Å along the normal and 0.84 Å sideways from a site of B, with 1 B at 1.22 Å. Those two sites are 1.44 Å apart. The sheet bends by 0.7 Å across the cell."}]}, {"charge": -1, "method": "HSE06", "net_spin_μB": 1, "structure": "One B lies 0.93 Å along the normal and 0.35 Å sideways from a site of B, with 1 H at 1.22 Å, 2 N at 1.53 Å and 1 S at 1.96 Å. One S lies 1.39 Å along the normal and 0.13 Å sideways from a site of N, with 3 B at 1.89 (×2) and 1.96 Å. One H lies 2.07 Å along the normal and 0.83 Å sideways from a site of B, with 1 B at 1.22 Å. Those two sites are 1.44 Å apart. The sheet bends by 0.7 Å across the cell.", "largest_moments_μB": ["B 0.24", "B 0.24", "S 0.17"], "Bader_charges_e": ["B +2.06", "S -1.33", "H -0.65"], "one_electron_levels_in_the_gap_eV": {"HSE06": ["0.13: up, filled, 77% on N, 16% on B, 7% on S", "0.65: up, filled, 81% on N, 17% on B", "1.07: up, filled, 56% on N, 23% on H, 18% on B", "4.23: up, filled, 65% on B, 18% on N, 16% on S", "0.16: down, filled, 77% on N, 15% on B, 8% on S", "0.66: down, filled, 80% on N, 17% on B", "1.08: down, filled, 56% on N, 23% on H, 18% on B"], "r²SCAN+rVV10 with spin–orbit coupling": ["0.16 (×2): filled", "0.69 (×2): filled", "1.07 (×2): filled", "3.85: filled", "5.19: empty"]}, "charge_correction_eV": 0.94, "nearest_atoms": ["B 0.62 0.36 1.52", "S -1.04 -0.60 1.94", "H 1.04 0.60 2.64", "N 1.62 -0.53 0.78", "N 0.35 1.67 0.78", "B -2.20 0.15 0.65", "B -0.97 -1.98 0.65", "B 2.82 0.18 0.52", "B 1.57 2.36 0.52", "N -2.16 1.60 0.47", "N 0.31 -2.67 0.47", "B 1.56 -1.93 0.53", "B -0.89 2.32 0.53", "N -3.45 -0.56 0.44", "N -2.21 -2.71 0.44", "N 2.83 1.64 0.51", "B -3.46 -1.99 0.38"]}], "lowest_neutral_shapes_of_the_search": [{"method": "r²SCAN+rVV10, roughly, in the small cell", "above_the_lowest_eV": 0.0, "net_spin_μB": 0, "structure": "One S lies 1.32 Å along the normal and 0.10 Å sideways from a site of N, with 3 B at 1.85 (×2) and 2.25 Å. One H lies 1.22 Å along the normal and 0.54 Å sideways from a site of N, with 1 B at 1.21 Å. The sheet bends by 0.4 Å across the cell."}, {"method": "r²SCAN+rVV10, roughly, in the small cell", "above_the_lowest_eV": 0.48, "net_spin_μB": 0, "structure": "One B lies 0.89 Å along the normal and 0.40 Å sideways from a site of B, with 1 H at 1.22 Å, 2 N at 1.52 Å and 1 S at 1.96 Å. One S lies 1.19 Å along the normal and 0.09 Å sideways from a site of N, with 3 B at 1.85 (×2) and 1.96 Å. One H lies 2.05 Å along the normal and 0.85 Å sideways from a site of B, with 1 B at 1.22 Å. Those two sites are 1.44 Å apart. The sheet bends by 0.4 Å across the cell."}, {"method": "r²SCAN+rVV10, roughly, in the small cell", "above_the_lowest_eV": 2.4, "net_spin_μB": 0, "structure": "One S lies 2.26 Å along the normal and 0.74 Å sideways from a site of N, with 1 H at 1.34 Å and 1 B at 1.85 Å. From it, that site's other neighbours are 2 B at 3.12 and 3.19 Å. One H lies 2.45 Å along the normal and 1.30 Å sideways from a site of N, with 1 S at 1.34 Å. Around a taken site of N, B–B has closed from 2.50 to 2.10 Å. The sheet bends by 0.4 Å across the cell."}], "run_times": ["r²SCAN+rVV10 single point in our DFT code (50 atoms): 9 s on 4 vCPUs (AMD EPYC).", "r²SCAN+rVV10 rough relaxations of the search, up to eight in turn, in our DFT code, 14 runs (51 atoms): 112 to 2,898 s each on 4 vCPUs (AMD EPYC, Intel Xeon).", "relaxations with a learned potential, and not DFT (51 atoms): 12 s on one shared H100.", "relaxations with the learned potential PET-MAD, and not DFT (51 atoms): 188 s on 16 vCPUs (AMD EPYC).", "r²SCAN+rVV10 single point in our DFT code, 5 runs (162 to 163 atoms): 28 to 103 s each on 16 vCPUs (AMD EPYC).", "r²SCAN+rVV10 relaxation in our DFT code, 6 runs (163 atoms): 115 to 280 s each on 16 vCPUs (AMD EPYC).", "HSE06 single point in our DFT code (162 atoms): 16 s on one H200.", "HSE06 relaxation in our DFT code, 10 runs (163 atoms): 12 to 61 s each on one H200.", "HSE06 search for a lower electronic state in our DFT code, 3 runs (163 atoms): 25 to 52 s each on one H200.", "r²SCAN+rVV10 search for a lower electronic state in our DFT code, 3 runs (163 atoms): 119 to 185 s each on 16 vCPUs (AMD EPYC).", "screened hybrid single point in our DFT code (162 atoms): 33 s on one H200.", "screened hybrid single point with a search for a lower electronic state in our DFT code, 3 runs (163 atoms): 42 to 87 s each on one H200.", "rev-vdW-DF2 single point in our DFT code (162 atoms): 27 s on 16 vCPUs (AMD EPYC).", "rev-vdW-DF2 relaxation with a search for a lower electronic state in our DFT code, 3 runs (163 atoms): 127 to 351 s each on 16 vCPUs (AMD EPYC).", "r²SCAN+rVV10 spin–orbit single point in our DFT code (162 atoms): 14 s on one H200.", "r²SCAN+rVV10 spin–orbit single point with a search for a lower electronic state in our DFT code, 3 runs (163 atoms): 19 to 22 s each on one H200."]}